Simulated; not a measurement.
{"formula": "PtPb", "space_group": "P6_3/mmc", "property": "relaxed structure and ground state", "method": {"name": "r²SCAN+D4", "program": "dft", "in_general": "The crystal is relaxed with density functional theory in a plane-wave PAW code, using r²SCAN+D4, with spin. That is r²SCAN, a meta-GGA functional, with the D4 correction for dispersion forces. DFT starts from a learned potential's guess (PET-MAD or PET-OMat) where that lies near the starting structure, and from the starting structure too where the guess goes far. A few collinear magnetic orders are tried wherever a moment survives, and the relaxation keeps the starting symmetry unless such an order lowers it. All this is at 0 K, for perfectly ordered crystals, without zero-point energy, spin–orbit coupling or a Hubbard U. D4 adds an attraction between pairs of atoms, whose strength goes by their elements, their numbers of neighbours and their estimated charges, and a term for triples. For many elements the pairs' strength can change abruptly with the number of neighbours, which put steps of up to 40 meV per atom in the energies of their measured crystals as we scaled the cells. Such steps turned up with Be, Na, Mg, K, Ca, Cr, Mn, Fe, Co, Ni, Rb, Sr, Tc, Ru, Pd, In, Sn, Cs, Ba, Eu, Re, Os, Tl and Pb, though seldom with some of them. Smaller ones, of up to about 7 meV per atom, also turned up with some of the other elements, most often Mo and W."}, "notes": ["The dispersion term of r²SCAN+D4 can change abruptly with an atom's number of neighbours. As we scaled measured crystals' cells, this put steps of up to 13 meV per atom in the energies of some with Pb. We didn't check this crystal or its elements' references for such a step. One could make its cell and energy wrong."], "structure": {"cell": {"a": 4.305, "c": 5.505}, "sites": [["Pt", "2a", 0, 0, 0], ["Pb", "2c", "1/3", "2/3", 0.25]], "relaxed_in": "r²SCAN+D4", "starting_structure": "a calculated one from the Materials Project", "before_relaxation": {"space_group": "P6_3/mmc", "cell": {"a": 4.327, "c": 5.525}, "sites": [["Pt", "2a", 0, 0, 0], ["Pb", "2c", "1/3", "2/3", 0.25]]}}, "values": {"volume_Å3_per_atom": 22.08, "density_g_per_cm3": 15.12, "formation_energy_eV_per_atom": -0.294, "band_gap_eV": 0.0, "magnetic_order": "none"}, "notes_on_the_results": {"notes": ["Relaxed PtPb: space group P6_3/mmc, 4 atoms in the primitive cell, 22.08 Å³ per atom, 15.12 g/cm³", "Neighbours: Pt has 2 Pt at 2.75 Å and 6 Pb at 2.84 Å. Pb has 6 Pt at 2.84 Å. The shortest Pb–Pb distance is 3.71 Å.", "Formation energy: −0.294 eV per atom, from fcc Pt (space group Fm-3m) and fcc Pb (space group Fm-3m).", "Magnetism: no moments. No lower state came from starting with parallel spins.", "Band gap (r²SCAN+D4): none, so it is a metal. The density of states at the Fermi level, averaged over about 0.1 eV, is 0.46 per eV per atom."]}, "run_times": {"this_calculation": ["r²SCAN+D4 single point, 4 runs (4 atoms): from 4 s (448 k-points, light settings) to 5 s (448 k-points, spin-polarised, light settings) on 4 vCPUs (AMD EPYC), summing to 19 s.", "r²SCAN+D4 relaxation (4 atoms, 567 k-points, 5 steps): 11 s on 4 vCPUs (AMD EPYC).", "r²SCAN+D4 relaxation (4 atoms, 3,072 k-points, 5 steps): 11 s on 16 vCPUs (Intel Xeon).", "r²SCAN+D4 single point with band energies (4 atoms, 567 k-points, bands at 201 k-points): 8 s on 4 vCPUs (AMD EPYC).", "Together these used 5.5 vCPU-minutes."]}}